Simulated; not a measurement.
{"formula": "HgSe", "space_group": "P3_221", "property": "point defect", "of": {"defect": "La on Hg's site"}, "method": {"name": "r²SCAN+rVV10 supercell at one k-point, searched from several starting structures in PBEsol, corrected for its size, and set against HSE06's band edges", "program": "VASP 6.6.1, with our DFT code for the band edges and the permittivity, and pydefect 0.10.1 for the correction", "known_error": "Twenty donors' levels were 0.15 eV from measured ones on average, but the seven deeper than 0.1 eV were 0.4 off and the worst 1.4; formation energies were 0.5 eV off for Schottky and Frenkel pairs, nearly all in halides, and a like calculation of neutral oxygen vacancies was 0.8 eV off."}, "notes": ["Charges from +1 to −1 were calculated, in a supercell of 54 atoms whose images lie 12.3 Å apart. There, at one mean-value k-point, away from Γ, VASP relaxed ten defect structures with PBEsol, and then, with r²SCAN+rVV10, the best at each charge that the defect held. A relaxation stops, often at its first step in the second functional, once it is predicted to gain under 4 meV more in the first or 8 meV in the second, and that gain is counted. One that runs out of steps may have up to 50 meV left. The size correction (after Kumagai and Oba) uses a static permittivity of 20 to 29 by axis.", "Only the nearest neighbours are listed, so longer bonds may be left out.", "The remaining notes are on the crystal's structure and ground state.", "Without spin–orbit coupling, a narrow gap in r²SCAN+rVV10 of a compound of Sb, Te, Hg or Tl can be too wide as well as too narrow."], "caution": "Some of these results are doubtful; see the notes after them.", "values": {"host_band_gap_eV": 1.42, "stable_charges": [1, 0], "further_charges_may_be_stable": true, "transition_levels": [{"charges": "+1/0", "above_valence_band_eV": 1.41, "below_conduction_band_eV": 0.02, "kind": "shallow donor"}], "formation_energy_with_fermi_level_at_valence_band_top_eV": {"+1": 0.2, "0": 1.61}, "formation_energy_with_fermi_level_in_mid_gap_eV": 0.91, "growth_for_these_energies": {"favours_the_defect": "most", "chemical_potentials_from_elements_at_0_K_eV": {"La": -5.13, "Hg": 0.0}, "in_equilibrium_with": ["elemental Hg", "solid La₁₀Se₁₉ from the Materials Project"]}}, "structure": {"cell": {"a": 4.299, "c": 9.793}, "sites": [["Hg", "3a", 0.3041, 0, "2/3"], ["Se", "3b", 0.4857, 0, "1/6"]], "relaxed_in": "r²SCAN+rVV10", "starting_structure": "a calculated one from the Materials Project"}, "ground_state": {"method": "r²SCAN+rVV10", "program": "our DFT code", "energy_above_hull_meV_per_atom": 0, "magnetic_order": "none"}, "notes_on_the_results": {"notes": ["Aligned by the mean electrostatic potential, HSE06's valence-band top lies 0.24 eV below r²SCAN+rVV10's, and its conduction-band bottom 0.16 eV above r²SCAN+rVV10's, whose gap is 1.02 eV with the supercell's settings. These values leave out spin–orbit coupling, which narrows the ground state's gap by 0.02 eV. Unless it is said below, a deep level stays put while those edges move, so its depth changes by that edge's shift.", "The level (+1/0) is shallow: no deeper state of its electron was found by a search that began in PBEsol, and a hydrogen-like model with a calculated band mass of 0.57 free-electron masses binds it by roughly 0.015 eV.", "At a charge of +1, it has 6 Se at 2.87 to 3.19 Å, where Hg had 4 Se at 2.52 to 3.12 Å, and lies 0.5 Å off the site.", "Where La has a partly filled d or f shell, its levels are less sure, since r²SCAN misplaces such a shell. At a charge of −1 the extra electrons spread widely from each of the search's usual starting structures that settled in PBEsol, whose conduction band lies too low. So four distorted starting structures were relaxed again at a k-point where that band lies 0.48 eV higher. None gave a settled structure with those electrons localised in the gap. A DX centre isn't ruled out."]}, "run_times": {"this_property": ["Our DFT code, r²SCAN single point, 2 runs (6 atoms): 6 s (81 k-points) and 8 s (243 k-points) on 4 vCPUs.", "Our DFT code, r²SCAN single point with band energies, 5 runs (6 atoms): from 3 s (81 k-points, bands at 19 k-points) to 16 s (81 k-points, bands at 69 k-points) on 4 vCPUs, summing to 39 s.", "Our DFT code, HSE06 single point with band energies (6 atoms, 144 k-points, bands at 2 k-points): 47 s on 16 vCPUs (AMD EPYC).", "Our DFT code, r²SCAN DFPT Γ-point phonons, permittivity and Born charges with their ground state (6 atoms, 196 k-points, further k-points of its own for the field's response): 79 s on 4 vCPUs (AMD EPYC 9R45).", "pydefect, finite-size charge corrections, 9 runs: 2 s each on 4 vCPUs, summing to 18 s.", "Its runs, timed or not, include those on the perfect crystal, and any on an element, but not those behind its hull of competing phases."]}}